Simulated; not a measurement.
{"formula": "Hf2InN", "space_group": "P6_3/mmc", "property": "optical response and colour of a metal", "method": {"name": "r²SCAN", "program": "dft", "known_error": "In our tests on 21 metals, its reflectance near 633 nm missed the measured one by 4 percentage points in the median, but by 19 to 28 in copper, TiN and AuAl₂, and in an earlier test by 38 in VN."}, "notes": ["The spectrum is that of independent particles, without local fields or spin–orbit coupling. The free electrons' damping isn't calculated, but taken as 0.1 eV. The transitions between bands are smeared by 0.1 eV, and their lifetimes, which would smooth peaks and dips, are left out.", "A reflectance is a flat surface's at normal incidence, and the colour is that of its mirror reflection in daylight. They and ε are means over polarisations. The film is free-standing and has that mean ε, and the sunlight is AM1.5G. The sphere is far smaller than the wavelength, and a value for a range is a mean over photon energy. The dip is the lowest clear local minimum from 390 to 750 nm, and its place is only rough.", "The lowest plasmon is taken as the first energy at which ε₁ rises through zero with an ε₂ under 2, or under 5 if that zero is sharp. The strongest peak of energy loss can lie far higher. Over 8 eV ε₁ often grazes zero, so the plasmon can be many eV wide, and another zero could have counted. Its energy hasn't been tested against measurement."], "structure": {"cell": {"a": 3.232, "c": 14.799}, "sites": [["Hf", "4f", "1/3", "2/3", 0.5845], ["In", "2c", "1/3", "2/3", 0.25], ["N", "2a", 0, 0, 0]], "relaxed_in": "r²SCAN", "starting_structure": "a calculated one, made by putting other elements into a structure from the Materials Project or the Crystallography Open Database and relaxing it with the learned potential PET-OMat"}, "values": {"unscreened_plasma_energy_of_free_electrons_eV": 4.11, "least_unscreened_plasma_energy_over_polarisations_eV": 3.86, "polarisation_of_plasmon_and_onset": "none, as they are those of the mean ε", "lowest_plasmon_eV": 14.35, "interband_onset_eV": null, "reflectance_percent": {"450 nm": 56, "550 nm": 54, "633 nm": 50, "650 nm": 51}, "permittivity_at_633_nm": {"ε1": 5.6, "ε2": 20}, "dip_in_reflectance": {"wavelength_nm": 610, "reflectance_percent": 50}, "interband_ε2": {"0.5 eV": 22, "0.75 eV": 25, "1 eV": 25, "1.25 eV": 25, "1.5 eV": 24, "2 eV": 20, "3 eV": 14, "5 eV": 7.7}, "colour_CIELAB": {"L*": 78, "a*": -3, "b*": -3, "C*": 4}, "sunlight_absorbed_by_an_opaque_piece_percent": 45, "daylight_through_a_10_nm_film_percent": 19, "width_of_hyperbolic_range_eV": 0.0, "absorption_of_a_small_sphere_in_water_um2_per_um3": {"400 to 700 nm": 13, "700 to 1350 nm": 5.1}, "mean_interband_ε2_from_800_to_2500_nm": 24}, "ground_state": {"method": "r²SCAN", "program": "dft", "energy_above_hull_meV_per_atom": 0, "magnetic_order": "none"}, "notes_on_the_results": {"notes": ["The free electrons' plasma energy is 4.11 eV (4.2 across c and 3.9 along c). The mean ε₁ first rises through zero at 0.77 eV, but with an ε₂ of 29 that is too damped to count as a plasmon. The lowest zero that is sharp, or has little loss, is the plasmon at 14.35 eV.", "Up to 8 eV, the mean ε₂ of the transitions between bands has local peaks of 25 at 1.3 eV, 26 at 2.3 eV and 7.7 at 7.3 eV. It is already over 1 at 0.3 eV, the lowest energy that is looked at, so no onset is given. A clear window, in which it stays under 1 just above the plasmon, is looked for only where the plasmon lies under 5 eV.", "At 633 nm, depending on the polarisation, it reflects 52% across c and 47% along c, a contrast of 5 points.", "The absorption of a small sphere of it in water has no strong, clear peak between 0.5 and 5 eV, but rises to 59 μm² per μm³ by 5 eV. The sphere's plasmon needs ε₁ near −3.5 and a small ε₂.", "From 2.37 eV to 3.69 eV, ε₁ is negative for one polarisation and positive for another, and that is the widest of several such stretches. But to count as hyperbolic it has to be larger in size than ε₂ in both, and no such range is 0.05 eV wide. Within that stretch it comes nearest at 2.49 eV, where ε is −4.2 + 25i across c and 2.9 + 19i along c."]}, "run_times": {"this_property": ["r²SCAN single point with independent-particle optics (8 atoms, 507 k-points, 61 empty bands): 48 min on 4 vCPUs (AMD EPYC)."]}}